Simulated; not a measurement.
{"formula": "CaBiF5", "space_group": "P2_1/c", "property": "electric field gradients and quadrupole couplings", "method": {"name": "r²SCAN", "program": "dft", "known_error": "In our tests on 74 crystals, 83 quadrupole couplings of various elements lay typically 10% from the measured ones, and within 25% four times in five, though small ones can be far off."}, "notes": ["The gradients are for atoms at rest. Vzz is the tensor's principal value of largest size. A coupling is the size of eQVzz/h, for the isotope's tabulated quadrupole moment Q (Stone, IAEA, INDC(NDS)-0833, 2021, and for Bi arXiv:2503.19488). A site's number counts its element's sites in the structure's order. The gradients are calculated with harder PAW data than usual, which can change the gradients at elements other than Bi by about a tenth.", "Spin–orbit coupling is left out, which can move the gradients at and beside Bi. In our tests it moved some heavy elements' by next to nothing, and Bi's in Bi₂Se₃ by over half.", "The remaining notes are on the crystal's structure and ground state.", "Without spin–orbit coupling, the gap in r²SCAN of a compound of Pb, Bi or Po can be far wider than the real one, as it is in PbTe and Bi₂Te₃.", "With spin–orbit coupling a gap in r²SCAN is usually too narrow, so it needn't be nearer the real one than the gap without."], "caution": "Some of these results are doubtful; see the notes after them.", "structure": {"cell": {"a": 6.09, "b": 11.113, "c": 7.563, "beta": 126}, "sites": [["Ca", "4e", 0.0181, 0.0191, 0.2565], ["Bi", "4e", 0.4527, 0.2467, 0.694], ["F", "4e", 0.187, 0.084, 0.6106], ["F", "4e", 0.1805, 0.088, 1.0652], ["F", "4e", 0.3606, 0.6344, 0.4336], ["F", "4e", 0.1728, 0.2275, 0.3415], ["F", "4e", 0.3566, 0.6174, 0.9089]], "relaxed_in": "r²SCAN", "starting_structure": "a calculated one from the Materials Project"}, "values": {"sites": {"Ca": {"Vzz_1e21_V_per_m2": 1.87, "asymmetry": 0.15, "isotope": "43Ca", "quadrupole_coupling_size_MHz": 1.84, "highest_NQR_line_MHz": 0.394}, "Bi": {"Vzz_1e21_V_per_m2": -21.2, "asymmetry": 0.37, "Vzz_axis": "towards a neighbouring F", "isotope": "209Bi", "quadrupole_coupling_size_MHz": 216, "highest_NQR_line_MHz": 35.6}, "F1": {"Vzz_1e21_V_per_m2": 6.11, "asymmetry": 0.2}, "F2": {"Vzz_1e21_V_per_m2": 5.53, "asymmetry": 0.25}, "F3": {"Vzz_1e21_V_per_m2": -5.25, "asymmetry": 0.89}, "F4": {"Vzz_1e21_V_per_m2": 7.23, "asymmetry": 0.52}, "F5": {"Vzz_1e21_V_per_m2": 5.93, "asymmetry": 0.5}}}, "ground_state": {"method": "r²SCAN", "program": "dft", "energy_above_hull_meV_per_atom": 38, "magnetic_order": "none"}, "notes_on_the_results": {"notes": ["By Löwdin's projections, Bi's p orbital along the axis of Vzz holds 0.47 electrons, and the two across it 0.40 each on average. These counts move charge from anions to cations, so they compare only between sites with like neighbours, and to about 0.03 electron. In our tests an imbalance of under 0.2 electron followed the gradient poorly.", "Where the asymmetry is near 1, Vzz's sign and axis say little.", "The remaining notes are on the crystal's structure and ground state.", "The crystal's relaxation moved far from the starting structure."]}, "run_times": {"this_property": ["r²SCAN single point with electric field gradients (28 atoms, 108 k-points, 800 eV cutoff): 55 s on 16 vCPUs (Intel Xeon).", "r²SCAN single point (28 atoms, 108 k-points): 31 s on 16 vCPUs (Intel Xeon).", "Together these used 23 vCPU-minutes."]}}